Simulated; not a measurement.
{"formula": "BaRh2Si2", "space_group": "Fddd", "property": "plasma frequency and Fermi velocity", "method": {"name": "r²SCAN", "program": "The DFT code and BoltzTraP2 26.3.1", "known_error": "In our tests on 28 metals, its plasma frequencies missed the measured ones by 13% in the median and were mostly too high, most of all in the magnets Fe and FeSn, at 1.7 and 2.6 times the measured."}, "notes": ["BoltzTraP2 interpolated the bands from 1331 irreducible k-points. The sums over the Fermi surface are at 300 K, without spin–orbit coupling. The plasma frequency is Drude's, unscreened. All electrons are taken to have one mean free path λ, which isn't calculated. Correlations that make electrons heavier are left out."], "caution": "The crystal's structure or ground state is in some doubt; see the notes after the results.", "values": {"plasma_frequency_eV": 3.6, "rms_fermi_velocity_1e5_m_per_s": 4.31, "resistivity_times_mean_free_path_1e-16_ohm_m2": 17.9, "lowest_plasma_frequency_eV": 2.34, "highest_plasma_frequency_eV": 4.15, "resistivity_times_mean_free_path_along_best_axis_1e-16_ohm_m2": 14.0, "resistivity_times_mean_free_path_along_worst_axis_1e-16_ohm_m2": 40.1}, "structure": {"origin_choice": 2, "cell": {"a": 6.633, "b": 10.661, "c": 11.68}, "sites": [["Ba", "8a", 0.125, 0.125, 0.125], ["Rh", "16g", 0.125, 0.125, 0.4989], ["Si", "16f", 0.125, 0.4507, 0.125]], "relaxed_in": "r²SCAN", "starting_structure": "a calculated one from the Alexandria database"}, "ground_state": {"method": "r²SCAN", "program": "dft", "energy_above_hull_meV_per_atom": 57, "magnetic_order": "none"}, "notes_on_the_results": {"notes": ["The plasma frequency is 4.15 eV along a, 4.02 along b and 2.34 along c, with a root mean square of 3.60. On their own k-mesh, these sums have 0.55 states per eV and atom at the Fermi level.", "The resistivity times λ is 14.0 × 10⁻¹⁶ Ω m² along a, 14.0 along b and 40.1 along c, with a harmonic mean of 17.9.", "The remaining notes are on the crystal's structure and ground state.", "The crystal lies 57 meV per atom above another structure of this formula, one from the Materials Project in space group P2_1/c."]}, "run_times": {"this_property": ["r²SCAN single point with band energies, 7 runs (10 atoms, 240 k-points): from 9 s (bands at 71 k-points) to 43 s (bands at 1,331 k-points) on 16 vCPUs (Intel Xeon), summing to 2.8 min.", "BoltzTraP2, band interpolation and Boltzmann transport, 4 runs (10 atoms, 6 bands): from 4 s (450 irreducible k-points) to 10 s (1,331 irreducible k-points) on 4 vCPUs, summing to 24 s.", "Together these used 46 vCPU-minutes."]}}